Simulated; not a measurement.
{"formula": "C6H16N2O6", "space_group": "P2_1", "property": "band gap under pressure", "method": {"name": "r²SCAN+rVV10, from cells of slightly less and more volume with the shape and atoms relaxed, at 0 K", "program": "dft", "known_error": "In our tests of r²SCAN on nine mostly stiff crystals without moments, the gap's dE/d ln V was on average 1.0 eV from the measured one and its dE/dP 7 meV per GPa, though a soft crystal's error per GPa can be many times that."}, "notes": ["Its molecules, chains or layers are only weakly bound to one another, so the modulus, and any slope per GPa, is rough.", "The remaining notes are on the crystal's structure and ground state.", "In a crystal of molecules, the gap in r²SCAN+rVV10 was typically 35 to 45% narrower than by G₀W₀ in our tests."], "caution": "Some of these results are doubtful; see the notes after them.", "structure": {"cell": {"a": 5.578, "b": 12.987, "c": 6.822, "beta": 103.89}, "sites": [["C", "2a", 0.111, 0, 0.2713], ["C", "2a", 0.112, 0.5512, 0.6834], ["C", "2a", 0.1039, 0.321, 0.2721], ["C", "2a", 0.2961, 0.7195, 0.2569], ["C", "2a", 0.2814, 0.2565, 0.1741], ["C", "2a", 0.3281, 0.8354, 0.2774], ["H", "2a", 0.0194, 0.8603, 0.3882], ["H", "2a", 0.0375, 0.3619, 0.865], ["H", "2a", 0.0646, 0.6318, 0.6456], ["H", "2a", 0.1395, 0.025, 0.1261], ["H", "2a", 0.1554, 0.5146, 0.5503], ["H", "2a", 0.1879, 0.6976, 0.1075], ["H", "2a", 0.2085, 0.6893, 0.3715], ["H", "2a", 0.2746, 0.019, 0.389], ["H", "2a", 0.29, 0.9333, 0.7764], ["H", "2a", 0.4068, 0.8664, 0.1582], ["H", "2a", 0.348, 0.1972, 0.5751], ["H", "2a", 0.3754, 0.2017, 0.8264], ["H", "2a", 0.4489, 0.8548, 0.4238], ["H", "2a", 0.4342, 0.5981, 0.8258], ["H", "2a", 0.441, 0.4616, 0.1114], ["H", "2a", 0.4594, 0.0929, 0.7211], ["O", "2a", 0.0277, 0.8873, 0.8352], ["O", "2a", 0.1067, 0.2984, 0.4522], ["O", "2a", 0.2651, 0.2726, 0.9892], ["O", "2a", 0.318, 0.5456, 0.8529], ["O", "2a", 0.4196, 0.1927, 0.2831], ["O", "2a", 0.4475, 0.9609, 0.7552], ["N", "2a", 0.0882, 0.8863, 0.2659], ["N", "2a", 0.4555, 0.1732, 0.7132]], "relaxed_in": "r²SCAN+rVV10", "starting_structure": "a measured one from the Crystallography Open Database"}, "values": {"gap_slope_with_pressure_meV_per_GPa": -13.8, "gap_slope_with_log_volume_eV": 0.3, "least_direct_gap_slope_with_log_volume_eV": -0.36, "hydrostatic_bulk_modulus_GPa": 21.5}, "ground_state": {"method": "r²SCAN+rVV10", "program": "dft", "energy_above_hull_meV_per_atom": 116, "band_gap_eV": 4.18, "magnetic_order": "none"}, "notes_on_the_results": {"notes": ["With 2% less and more volume (steps of 0.02 in ln V), and the shape and atoms relaxed, the pressure changes by +0.45 and −0.41 GPa, which is a bulk modulus of 21.5 GPa. Each 1% of volume changes a by 0.55%, b by 0.18% and c by 0.23%, and the angles too.", "The r²SCAN+rVV10 gap changes by −7 meV when squeezed and by +5 meV when stretched, so dE/d ln V is 0.30 eV and dE/dP is −13.8 meV per GPa.", "The least direct gap changes by +7 meV when squeezed and by −7 meV when stretched, so its dE/d ln V is −0.36 eV and its dE/dP is 16.7 meV per GPa.", "A slope of under 1 eV in the volume is within the method's error, so even its sign is unsure."]}, "run_times": {"this_property": ["r²SCAN+rVV10 relaxation in a fixed cell, 9 runs (60 atoms, 80 k-points): from 27 s (1 step) to 2.5 min (8 steps) on 16 vCPUs (Intel Xeon), summing to 15 min.", "r²SCAN+rVV10 single point with band energies, 3 runs (60 atoms, 24 k-points): from 20 s to 41 s (both of those: bands at 31 k-points) on 16 vCPUs (Intel Xeon), summing to 87 s.", "Together these used 4.3 vCPU-hours."]}}